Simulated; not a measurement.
{"formula": "ZrPO4", "space_group": "Cm", "property": "orbital make-up of the electronic states", "method": {"name": "r²SCAN, with Löwdin's projections of the states", "program": "our DFT code", "known_error": "In our tests on 61 crystals, our DFT code and VASP agreed within 0.05 eV on a centre and 1 point on a share nine times in ten, but another choice of orbitals often changes a share by 10 to 60% of itself, and typically moves a centre by 0.1 eV, or by 0.3 for an early metal's d and 0.7 for a metal's p."}, "notes": ["Our DFT code projects the states on free atoms' orbitals, made orthogonal by Löwdin's method, and our own script averages over energy, so counts and shares are approximate.", "A shell's centre is the mean energy of the middle 80% of its filled states, over all its element's atoms, and its marks are the means around their 10% and 90% points. Its count includes its share of the bonds, so a formally empty shell has one too.", "What a shell has below the lowest energy that is counted, as in the 2s bands of N, O and F, is left out, so its count can be short.", "Energies are from the valence-band top, and states are counted down to −12 eV. A shell may have gaps between its marks, so its centre is a mean and needn't be a level. Weight in a distant band can pull a mark far out, and the centre too.", "The shares of the highest filled and the lowest empty state are means over any states that are degenerate with them. Those within 0.3 eV can differ, since a flatter band nearby can outweigh that state.", "The rest of the states lies in shells that aren't named, such as most elements' outer s, or in no orbital, as between the atoms. Most metals' empty p shells aren't projected on, so their neighbours' counts and shares take in part of that weight.", "The remaining notes are on the crystal's structure and ground state.", "The gap in r²SCAN is typically 20 to 30% too narrow, by our tests."], "structure": {"cell": {"a": 8.565, "b": 6.599, "c": 6.185, "beta": 109.15}, "sites": [["Zr", "2a", 0, 0, 0], ["Zr", "2a", 0.4733, 0, 0.2311], ["P", "2a", 0.5508, 0, 0.7903], ["P", "2a", 0.9175, 0, 0.429], ["O", "2a", 0.0234, 0, 0.6782], ["O", "2a", 0.239, 0, 0.1656], ["O", "2a", 0.7348, 0, 0.3938], ["O", "2a", 0.7423, 0, 0.8785], ["O", "4b", -0.0001, 0.3249, 0.943], ["O", "4b", 0.4681, 0.3206, 0.3028]], "relaxed_in": "r²SCAN", "starting_structure": "a calculated one from the Alexandria database"}, "values": {"filled_shells": {"Zr 4d": {"electrons_per_atom": 1.8, "centre_eV": -4.24, "lower_mark_eV": -7.4, "upper_mark_eV": -1.8}, "P 3p": {"electrons_per_atom": 1.4, "centre_eV": -4.81, "lower_mark_eV": -7.0, "upper_mark_eV": -0.2}, "O 2p": {"electrons_per_atom": 5.0, "centre_eV": -3.72, "lower_mark_eV": -7.2, "upper_mark_eV": -1.6}}, "shares_within_0.3_eV_of_the_valence_band_top_percent": {"O 2p": 43, "P 3p": 25, "Zr 4d": 7, "the rest": 24}, "shares_within_0.3_eV_of_the_conduction_band_bottom_percent": {"Zr 4d": 85, "O 2p": 5, "P 3p": 5, "the rest": 5}, "shares_of_the_highest_filled_state_percent": {"O 2p": 45, "P 3p": 26, "Zr 4d": 6, "the rest": 23}, "shares_of_the_lowest_empty_state_percent": {"Zr 4d": 83, "P 3p": 7, "O 2p": 4, "the rest": 6}}, "ground_state": {"method": "r²SCAN", "program": "our DFT code", "energy_above_hull_meV_per_atom": 101, "magnetic_order": "none"}, "run_times": {"this_property": ["Our DFT code, r²SCAN single point with density of states (12 atoms, 5×5×5 k-mesh, 1,210-point k-mesh for the density of states): 34 s on 16 vCPUs (AMD EPYC)."]}}